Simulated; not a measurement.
{"formula": "SrMgIrO6", "space_group": "P312", "property": "optical response and colour of a metal", "method": {"name": "r²SCAN", "program": "dft", "known_error": "In our tests on 21 metals, its reflectance near 633 nm missed the measured one by 4 percentage points in the median, but by 19 to 28 in copper, TiN and AuAl₂, and in an earlier test by 38 in VN."}, "notes": ["The spectrum is that of independent particles, without local fields or spin–orbit coupling. The free electrons' damping isn't calculated, but taken as 0.1 eV. The transitions between bands are smeared by 0.1 eV, and their lifetimes, which would smooth peaks and dips, are left out.", "A reflectance is a flat surface's at normal incidence, and the colour is that of its mirror reflection in daylight. They and ε are means over polarisations. The film is free-standing and has that mean ε, and the sunlight is AM1.5G. The sphere is far smaller than the wavelength, and a value for a range is a mean over photon energy.", "These are the figures of the magnetic order that is given, and can change much with that order. The plasma energy and colour can be far off if the moments are false.", "The lowest plasmon is taken as the first energy at which ε₁ rises through zero with an ε₂ under 2, or under 5 if that zero is sharp. The strongest peak of energy loss can lie far higher.", "The remaining notes are on the crystal's structure and ground state.", "Without a U, r²SCAN can turn an insulating oxide or halide with moments into a metal.", "The magnetic orders were compared without spin–orbit coupling, which is strong on Ir, and can change which is lowest.", "r²SCAN can give a metal moments that are too large, or that the real one lacks, and can choose the wrong order."], "caution": "The crystal's structure or ground state is in some doubt; see the notes after the results.", "values": {"unscreened_plasma_energy_of_free_electrons_eV": 0.67, "least_unscreened_plasma_energy_over_polarisations_eV": 0.57, "polarisation_of_plasmon_and_onset": "across c", "lowest_plasmon_eV": 0.81, "interband_onset_eV": null, "width_of_clear_window_above_plasmon_eV": 0.34, "reflectance_percent": {"450 nm": 48, "550 nm": 47, "633 nm": 40, "650 nm": 38}, "permittivity_at_633_nm": {"ε1": 9.5, "ε2": 12}, "interband_ε2": {"0.5 eV": 13, "0.75 eV": 1.2, "1 eV": 0.12, "1.25 eV": 3.2, "1.5 eV": 6.3, "2 eV": 13, "3 eV": 2.2, "5 eV": 0.07}, "colour_CIELAB": {"L*": 73, "a*": -6, "b*": -2, "C*": 6}, "sunlight_absorbed_by_an_opaque_piece_percent": 64, "daylight_through_a_10_nm_film_percent": 35, "width_of_hyperbolic_range_eV": 0.17, "absorption_of_a_small_sphere_in_water_um2_per_um3": {"400 to 700 nm": 38, "700 to 1350 nm": 3.3}, "mean_interband_ε2_from_800_to_2500_nm": 3.3}, "structure": {"cell": {"a": 5.207, "c": 5.3}, "sites": [["Sr", "1a", 0, 0, 0], ["Mg", "1d", "1/3", "2/3", 0.5], ["Ir", "1f", "2/3", "1/3", 0.5], ["O", "6l", 0.387, 0.0261, 0.7005]], "relaxed_in": "r²SCAN", "starting_structure": "a calculated one from the Alexandria database"}, "ground_state": {"method": "r²SCAN", "program": "dft", "energy_above_hull_meV_per_atom": 167, "magnetic_order": "ferromagnetic", "kind_of_order_is_decided_in_this_method": false}, "notes_on_the_results": {"notes": ["The free electrons' plasma energy is 0.67 eV (0.7 across c and 0.6 along c). The plasmon is given for light polarised across c, where the crystal conducts best. With the transitions between bands, the lowest plasmon lies at 0.81 eV, where that polarisation's ε₁ rises through zero and ε₂, with the free electrons' part, is 0.90. By axis, the lowest plasmons are: 0.81 eV across c and 3.19 eV along c.", "Up to 8 eV, the mean ε₂ of the transitions between bands has local peaks of 14 at 2.1 eV, 2.6 at 3.8 eV and 7.1 at 7.0 eV. For light polarised across c, the ε₂ of the transitions between bands is already over 1 at 0.3 eV, the lowest energy that is looked at, so no onset is given. But it falls under 1 higher up. Counting only energies below 5 eV, it stays there longest from 4.28 eV, and that stretch ends at 6.34 eV. It stays under 1 from the plasmon up to 1.15 eV, which is a clear window of 0.34 eV.", "At 633 nm, depending on the polarisation, it reflects 39% across c and 41% along c, a contrast of 2 points.", "Between 0.5 and 5 eV, a small sphere of it in water absorbs with its most prominent peak at 2.96 eV, where its cross-section for each volume is 86 μm² per μm³ and ε is −2.1 + 2.3i for the polarisation that absorbs most. The sphere's plasmon needs ε₁ near −3.5 and a small ε₂.", "From 0.59 eV to 0.76 eV the crystal is hyperbolic: ε₁ is negative for one polarisation and positive for another, and in both larger in size than ε₂. The loss matters least at 0.64 eV, where ε is −7.0 + 4.8i across c and 3.7 + 1.2i along c. Its lower end is set by the positive ε₁, and just beyond it ε is 2.1 + 2.3i along c. Its upper end is set by the negative ε₁, and just beyond it ε is −1.4 + 1.5i across c.", "The remaining notes are on the crystal's structure and ground state.", "The magnetic order is undecided, since the lowest states are too close to rank with confidence.", "The Ir ions lie on a symmetry axis and, by a rough count from the net moment, may have their d level partly filled. Uniform strains that split it led to no clearly lower state, but no run started from a Jahn–Teller distortion that alternates from ion to ion. So r²SCAN could have missed a gap that needs such a distortion, or an order of the orbitals or charges.", "Spin–orbit coupling takes the ground state's density of states at the Fermi level from 0.30 to 0.40 per eV per atom."]}, "run_times": {"this_property": ["r²SCAN single point with independent-particle optics (9 atoms, 1,440 k-points, 88 bands, k·p interpolation between the k-points, spin-polarised): 62 s on 16 vCPUs (Intel Xeon)."]}}